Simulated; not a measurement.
{"formula": "Tl2PbTcBr8", "space_group": "P2/m", "property": "refractive index and optical absorption", "method": {"name": "r²SCAN+rVV10 by independent particles, moved to HSE06's gap, without excitons, local fields, phonons or spin–orbit coupling", "program": "dft", "known_error": "We have no test on magnets, and in our tests on 54 other crystals with direct gaps over 1.2 eV, it missed the refractive index measured below the gap by 3% on average."}, "notes": ["Spin–orbit coupling, which is left out, may change the gap and this spectrum.", "The onsets share the error of HSE06's gap. In our one test on a magnet of a 4d or 5d metal HSE06's gap was about 2 eV wider than the measured one, and in 44 magnetic insulators of 3d metals it missed by 0.7 eV on average.", "The remaining notes are on the crystal's structure and ground state.", "Without a U, the gap in r²SCAN+rVV10 of a compound with moments on an open d shell can be several times too narrow.", "r²SCAN+rVV10 can choose the wrong magnetic order, or give one to a crystal that really has none."], "values": {"refractive_index_at_long_wavelengths": 2.32, "electronic_permittivity": 5.38, "refractive_index_at_589_nm": 2.87, "refractive_index_at_589_nm_by_polarisation": {"at 43° from a": 2.56, "along b": 2.84, "at 41° from c": 3.2}, "birefringence_at_long_wavelengths": 0.267, "birefringence_at_589_nm": 0.639, "abbe_number": null, "onset_of_direct_absorption_at_1_per_μm_eV": 1.85, "onset_above_band_gap_eV": 0.1, "onset_of_direct_absorption_at_10_per_μm_eV": 2.13, "direct_absorption_at_589_nm_per_μm": 7.3, "efficiency_of_an_ideal_solar_cell_0.5_μm_thick_by_direct_absorption_percent": 24.2}, "structure": {"cell": {"a": 6.267, "b": 8.462, "c": 7.786, "beta": 87.39}, "sites": [["Tl", "2i", 0, 0.2681, 0], ["Pb", "1g", 0.5, 0, 0.5], ["Tc", "1h", 0.5, 0.5, 0.5], ["Br", "2m", 0.2294, 0, 0.1943], ["Br", "2n", 0.3228, 0.5, 0.2198], ["Br", "4o", 0.2455, 0.2893, 0.6159]], "relaxed_in": "r²SCAN+rVV10", "starting_structure": "a calculated one from the Alexandria database"}, "ground_state": {"method": "r²SCAN+rVV10", "program": "dft", "energy_above_hull_meV_per_atom": 107, "magnetic_order": "antiferromagnetic"}, "notes_on_the_results": {"notes": ["Every transition is moved up by 0.57 eV, which makes the least direct gap 1.84 eV, as in HSE06. The band gap in HSE06 is 1.75 eV, and without phonons nothing is absorbed between the two.", "The transition across r²SCAN+rVV10's least direct gap is weak: its Kane energy 2|p|²/m is 0.11 eV, as a mean over polarisations. The first transition at that point whose mean Kane energy is 1 eV or more lies 2.98 eV higher.", "Some polarisation reaches 1 per μm at 1.84 eV, and at 2.08 eV all of them do, a spread of 0.24 eV. The first polarisation lies along b and the last at 23° from a, 90° apart.", "Up to 9 eV, the mean ε₂, smoothed by 0.1 eV, has peaks of 2.7 at 2.3 eV, 3.8 at 3.1 eV, 3.5 at 3.7 eV and 6.5 at 5.6 eV.", "Light of 589 nm lies above the direct gap, so the index there is the real part of a complex one, which we haven't tested and which can change fast with the wavelength. The mean index doesn't rise from 656 nm to 486, where it is 2.78 and 2.39, so it has no Abbe number.", "Sunlight (AM1.5G) offers 21.0 mA/cm² above the band gap of 1.75 eV, of which a film 500 nm thick on a mirror, with no reflection at its front, absorbs 18.1 by direct transitions. With only the radiative loss of a perfect absorber with that gap, a film's efficiency would be 24.2%.", "In a magnet one shift for all transitions is crude, and those within an ion's own shell, which colour many such crystals, are missing. With Tl and Pb, spin–orbit coupling could lower the edge by anything from almost nothing to about 1.2 eV, and no value from this spectrum is corrected for that. If p, d or f levels of Tl and Pb form a band edge, spin–orbit coupling mixes them, which can brighten a weak or forbidden transition, though not one that parity forbids, and can shrink the spread between polarisations."]}, "run_times": {"this_property": ["HSE06 single point with band energies (24 atoms, 12 k-points, bands at 7 k-points, spin-polarised): 1.9 min on 32 vCPUs (Intel Xeon).", "r²SCAN+rVV10 single point with independent-particle optics (24 atoms, 60 k-points, 262 bands, k·p interpolation between the k-points, spin-polarised): 81 s on 16 vCPUs (AMD EPYC).", "r²SCAN+rVV10 single point with independent-particle optics (24 atoms, 60 k-points, 1 k-point for the optics, 50 empty bands, spin-polarised): 77 s on 16 vCPUs (Intel Xeon).", "Together these used 1.7 vCPU-hours."]}}